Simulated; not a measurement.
{"formula": "AgVOF4", "space_group": "P2_1/c", "property": "spin–orbit splittings at the band edges", "method": {"name": "r²SCAN with spin–orbit coupling", "program": "dft", "known_error": "In our tests on 11 semiconductors with no atom heavier than tellurium, r²SCAN's split-off energies were typically 5% under the measured ones (in Carrier and Wei, arXiv:cond-mat/0403409), while its gaps are usually too narrow, and its spin splittings have had only one test against measurement (Sakano et al., arXiv:1205.3005)."}, "notes": ["The bands, and so the gap, were made self-consistent with spin–orbit coupling, with no atom moved.", "The crystal has an inversion, which with time reversal keeps every level twofold, so no band's spins are split.", "Coordinates of k are in the reciprocal axes of the conventional cell.", "The remaining notes are on the crystal's structure and ground state.", "A crystal with this formula and space group has been made, but this one began from another, predicted structure, and needn't have the same arrangement of atoms.", "r²SCAN puts Cu's and Ag's filled d levels too high, so such a compound's gap is typically 1 to 2 eV too narrow, and can close."], "caution": "The crystal's structure or ground state is in some doubt; see the notes after the results.", "structure": {"cell": {"a": 5.44, "b": 4.912, "c": 13.812, "beta": 98.49}, "sites": [["Ag", "4e", 0.174, -0.0317, 0.4158], ["V", "4e", 0.3411, -0.0018, 0.1419], ["O", "4e", 0.1692, 0.7036, 0.5712], ["F", "4e", 0.1164, 0.2875, 0.6878], ["F", "4e", 0.3892, 0.2216, 0.5599], ["F", "4e", 0.3508, 0.3906, 0.3718], ["F", "4e", 0.3809, 0.6749, 0.7592]], "relaxed_in": "r²SCAN", "starting_structure": "a calculated one from the Alexandria database"}, "values": {"r²SCAN_gap_without_the_coupling_eV": 1.8, "r²SCAN_gap_with_the_coupling_eV": 1.74, "valence_top_at": "zone-boundary point k = (0.5, 0, 0)", "conduction_bottom_at": "near k = (0.42, 0.42, 0.17)", "valence_spin_splitting_meV": 0, "valence_spin_splitting_coefficient_α_eV_Å": 0, "conduction_spin_splitting_meV": 0, "conduction_spin_splitting_coefficient_α_eV_Å": 0}, "ground_state": {"method": "r²SCAN", "program": "dft", "energy_above_hull_meV_per_atom": 0, "magnetic_order": "none"}, "notes_on_the_results": {"notes": ["Without the coupling, neither edge is a threefold level that lies clear of the other bands, so no split-off energy is given.", "The remaining notes are on the crystal's structure and ground state.", "The crystal's relaxation moved far from the starting structure."]}, "run_times": {"this_property": ["r²SCAN+SOC single point with band energies (28 atoms, 32 k-points, with a search for the band edges over many further k-points): 22 s on 16 vCPUs (AMD EPYC)."]}}